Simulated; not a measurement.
{"film": "Ni", "face": "Ni(111)", "precursor": "Ni(acac)2", "co_reactants": ["HI", "H2"], "abbreviations": {"Hacac": "acetylacetone (enol), C5H8O2", "acac": "acetylacetonate, C5H7O2"}, "about": "A calculated cycle of thermal atomic layer deposition (ALD), in growth on one face of the film itself, so it says nothing of nucleation on another material. Its values are calculated, and use a measurement only where they say so. The precursor and the process may never have been tried, and volatility wasn't calculated. * marks an adsorbed species, (g) a gas and (s) a solid. Formulas show which atoms are joined, and no multiple bonds.", "caveat": "In rev-vdW-DF2's tests of this slab with Cl, CO and an adatom, a finer k-mesh than the energies' moved an energy of adsorption by up to 0.01 eV (0.8%), a wider cell (where the site was the same) by 0.007 eV (0.4%), and more held layers by 0.01 eV (0.6%), where the percentages are of those energies' mean size. r²SCAN+rVV10 makes the clean slab a stronger magnet than rev-vdW-DF2 does (0.81 μB an atom against 0.65), and can stand apart on it: counted from CH₄ and H₂, it puts a C atom 0.48 eV higher, against at most 0.13 on the pure metals without spin.", "series": ["Thermal ALD on Ni(111) with HI and then H2, in which the metal's precursor changes", "Thermal ALD on Ni(111) from Ni(acac)2, in which the co-reactant changes", "Thermal ALD from Ni(acac)2 and HI and then H2, in which the film or its face changes"], "conditions": "Ni(acac)2 at 10 Pa for 2 s, then HI at 100 Pa for 10 s, then H2 at 100 Pa for 10 s, each followed by 5 s in vacuum.", "method": {"slab": "The slab was cut from the crystal at rev-vdW-DF2's lattice (a = 3.497 Å), and is 6.1 Å thick, with its lowest 50% of atoms held. It's a magnet in rev-vdW-DF2, with up to 0.7 μB on an atom, and the learned potentials that proposed its structures take no spin.", "dft": "Plane-wave PAW DFT in our DFT code. Each adsorbed fragment and each step was calculated alone on a slab about 11 to 14 Å wide. Learned potentials proposed poses and paths, and rev-vdW-DF2 gave the structures and the adsorbates' harmonic vibrations. r²SCAN+rVV10, optB88-vdW and RPBE are single points on those. optB88-vdW is close kin to rev-vdW-DF2, so their agreement shows little. RPBE has no dispersion, and can leave a molecule unbound on those structures, which acts as a false barrier to its landing, so its kinetics means little for bulky precursors.", "network": "The steps were listed by rule: the loss of each ligand, the scissions of small fragments, chosen transfers of H and of ligands, and the ways to volatile products. A step outside that list may be faster. A metal complex or silane that any of our cycles doses is taken only in the pose in which it lands, even where a step makes it on the face. Some have a form that is lower by 0.2 to about 2 eV, so such a step can be far too slow. A larger ligand breaks down only by the one or two routes that a rough search with the learned potential PET-MAD found easiest, and takes H in one order. That choice matters: for one Ru precursor, adding other cycles' carbon fragments cut the growth 7 to 600 times, and the precursor's own deposition thousands of times.", "rates": "Harmonic transition-state theory, on the adsorbates' own modes less a saddle's lowest, with those under 50 cm⁻¹ raised to that, and ideal gases with their full entropy. There's no tunnelling, and equivalent paths count once. Diffusion and a molecule's landing in its adsorbed state are assumed to have no barrier. An atom joins or leaves a solid, with no barrier, as a bare adatom. On a flat face a lone one usually lies well above the solid, so the last ligand may leave more easily at a real step or island. A metal atom can also do so with one of the face's O, as at a kink, and in a further run with one halogen. Either can give etching, which may or may not be real. Where DFT's layers of a compound film's own elements, or of Al or Zn, gather into islands, atoms also pass straight between those and the solids, which can speed etching as well as growth, though a step's values are a lone adatom's. Other atoms first have to leave theirs.", "simulation": "Our own mean-field rate equations, with 15 sites a nm² and nothing fitted to measurements, ran from the clean face for up to 100 cycles. Residues can go on building up for thousands, so even a growth that isn't marked as still changing may later fall, or stop. By-products never return, one with a metal, Si or B but no C or H leaves no faster than its vapour pressure in that functional allows (where it isn't also a reactant, and the calculated solids and 100 Pa of O2 can make it up; RPBE's is often many powers of ten above the others', and can give false etching), and the face keeps its structure. In a cycle, residues stay on top and block the face, and a solid that their chemical potentials favour is only noted. The precursor was also run by itself, on the steps that all its cycles on this face share, and once more with its metal's carbides, nitrides, oxides and phosphides free to grow and one atomic layer of the film within reach. Any carbon of its own can also become graphite, with no barrier, in a third such run, and in no other. In those three its own O, and its N except on a nitride, are crowded as its other fragments are. No other solid has a surface of its own, so the model can miss the growth of an oxide that ends a real window. The cycles ended sooner only where they repeated exactly, or were very slow to integrate. Any others are marked as still changing if their deposit varied by over 5% plus 0.005 atoms a nm² in the last 30, unless they swing. A swing's mean can depend on the time steps. Bare foreign adatoms that are under 1e-20 a site name no solid, unless the face also holds islands of them, or bare carbon chains.", "crowding": "A fragment's binding weakens as in DFT's layers of it, or of one with the same two or more atoms other than H, and steeply beyond the densest, which a small cell can make too sharp for a large ligand. Any other, and NH3, is raised by the layer's spreading pressure times its van der Waals footprint, and if it's volatile by at most its binding. Any attraction in DFT's layers is left out, unless single atoms gather into islands. A gas with a calculated vapour pressure counts as volatile above 1e-4 Pa, a sharp switch that can itself start or stop the growth. Only this cycle's own layers lend their curves, so another cycle on this face may crowd the same fragment differently. A molecule that may lie on top of the layer takes almost no room, so one that evaporates slowly can pile up past a layer. A metal complex's saddle is raised as its reactants are, and any other by the mean of its two sides. There are no hydrogen bonds between unlike species, so NH3 and H2O are hindered too much. In 5678 of our rev-vdW-DF2 calculations of a fragment or a saddle in a layer of another, made after this rule was chosen, the mean rise was 0.52 eV, and 0.80 eV by this rule, whose mean error was 0.50 eV (77% of the rises' mean size). 40% of those layers were of O, CO, Cl or F, and 75% on pure metals. A full layer can jam, since a step's products need their whole size in it, which can give a false lack of growth. Growth can be very sensitive to those sizes: making one residue 7% smaller cut one cycle's a hundredfold, and giving fragments that differ only in H their own sizes, in place of one, moved some onsets by over 200 K, in several functionals alike. The model also assumes that H crowds only H, that bare metal atoms crowd only each other, that a co-reactant's own O, N, halogen, Si, B, Al or Zn species crowd only each other (but for O beside a halide or oxide precursor), and that all the rest crowd each other. In DFT's layers those groups do crowd each other. The assumption stands in for a real layer's defects and for reactions on top of it, so the groups' amounts can add up to more than a real face holds. One further run has a single group. Where a layer was calculated in two cells, and its lone fragment binds more strongly in the wider one than in the narrower, that gain is left out, as is any smaller repulsion."}, "checks_against_measurements": ["This model missed our pass mark against published processes (70% of each outcome right, and temperatures within 50 K, better than guessing their median and 75% in order). So did an earlier version, whose cases guided its changes. It ran at its own doses, on flat faces, and is fitted to no case, but wasn't built blind to any. Growth counted, self-limited or not, at any temperature that the paper tried, unless one foreign solid stayed favoured. The figures are rev-vdW-DF2's. Its new cases are too few for a pass. Of 6 processes that grew the metal, it grew it in 3, but all of those are just old cases with one more dose. In 6 that grew an oxide or a nitride, it grew no metal, but nothing else either. For 7 precursors, its temperatures of decomposition were a mean 219 K from the published ones (42% of the absolute temperature; +162 K with its sign), or 120 K (23%; +40 K) if their carbon can become graphite, against 85 K for guessing their median. Many of the published ones are only upper bounds, and one is disputed. On the old cases, which are no test of the changes, it grew the metal in 19 of the 24 that did (RPBE in 4, and rev-vdW-DF2 in 2 if every adsorbate crowds every other), and wrongly in 3 of the 11 that didn't. It was off by 78 K (16%; +58 K) in 18 lowest reported temperatures of growth, against 47 K for guessing, and by 267 K (50%; +255 K) in 8 of decomposition, or 126 K (24%; +37 K) with graphite, against 86 K. Temperatures outside 50 to 650 °C count as those ends, and without graphite 9 of the 15 precursors didn't decompose below 650 °C. Most of the processes that grew the metal burn the ligands of Ru, Rh or Ir, and none confirms the model's growth from a chloride, or of a silicide or an aluminide.", "The model also missed our pass mark on published processes for Co, Cu, Ni, Pt, W and four nitrides, with no silicide or aluminide among them. They were listed beforehand, but the model was then changed after runs on closely related cycles, and a few weren't calculated. In rev-vdW-DF2 it grew the metal in 13 of 15 that did (7 if every adsorbate crowds every other, and 4 in RPBE), though two of those were only a Cu precursor's own decomposition. The count stayed at 13 until more of nitrogen's steps were added, which made it 14, but that came after these results had been seen, so the gain is no test. It grew the metal in just 2 of 12 more that had been set aside as poorer tests. It grew a conducting nitride in 2 of 10 that did, and only from 450 °C. Of 28 that gave an oxide, another nitride or nothing, it wrongly grew the conductor in 11 (4 with that crowding), and nothing in 14. With O₂ or O₃ as the only co-reactant, all 12 processes of Co, Cu, Ni and W really gave oxides, but it gave the metal in 7. It was off by a mean 122 K (23% of the absolute temperature; +89 K with its sign) in 11 lowest reported temperatures of growth, most of all on the nitrides, against 79 K for guessing their median. In 11 temperatures of decomposition, many only bounds and none on Cu or Ni, it was off by 264 K (51%; +264 K), or 135 K (26%; +84 K) with graphite, against 66 K. Those figures count as 650 °C the 2 that didn't grow below that, and the 7 that didn't decompose (1 with graphite).", "Against the tabulated enthalpies of 26 whole reactions of 12 precursors (halides, carbonyls and RuO₄), for each molecule of precursor, the mean absolute error was 1.57 eV (47% of the mean size) in rev-vdW-DF2, 1.59 (47%) in r²SCAN+rVV10, 1.94 (57%) in optB88-vdW and 1.76 (52%) in RPBE. Every one was too far uphill in every method, so the methods' spread doesn't show this error. VASP repeated three of them in all but RPBE, and was a further 0.05 to 0.36 eV uphill (2% to 13% of the error). In rev-vdW-DF2, 93 differences between them of over 0.3 eV (5.1 on average) were 15% off, and 95% had the right sign. So rev-vdW-DF2 missed our pass mark (0.5 eV and 15%). For 3 that burn two precursors' ligands, the mean absolute error was 5.53 eV (8.9% of the mean size) in rev-vdW-DF2, 4.46 (7.1%) in r²SCAN+rVV10, 5.67 (9.1%) in optB88-vdW and 4.88 (7.8%) in RPBE. So rev-vdW-DF2 missed our pass mark (the same).", "Against 15 barriers of small molecules on Ru, Rh, Ir and NiAl, derived from measurements (three are those of functionals that match molecular beams, one of them RPBE), the mean absolute error was 0.41 eV (46% of the mean size) in rev-vdW-DF2, 0.50 (55%) in r²SCAN+rVV10, 0.35 (39%) in optB88-vdW and 0.16 (18%) in RPBE. On average rev-vdW-DF2 put the 7 from the gas 0.56 eV (77%) too low, the 5 splittings on the surface 0.29 eV (31%) too low and the 3 recombinations 0.28 eV (22%) too high. In rev-vdW-DF2, 29 differences between them of over 0.2 eV (0.87 on average) were 58% off, and 86% had the right sign. So rev-vdW-DF2 missed our pass mark (0.2 eV and 25%, with differences under 50% off and 85% right in sign). RPBE met it. Trends between faces are barely tested. No measured case had a halogen, a precursor or a large ligand, or was on Mo or a silicide.", "Against 9 binding energies of H, O and small molecules on Ru, Rh and Ir, derived from measurements, the mean absolute error was 0.33 eV (29% of the mean size) in rev-vdW-DF2, 0.49 (43%) in r²SCAN+rVV10, 0.33 (29%) in optB88-vdW and 0.29 (25%) in RPBE. In rev-vdW-DF2, all of them were too strong. RPBE's error is mostly that of NH₃ and two alkanes, which it binds too weakly or not at all. In rev-vdW-DF2, 7 differences between them of over 0.2 eV (0.61 on average) were 25% off, and 100% had the right sign. So rev-vdW-DF2 missed our pass mark (0.2 eV and 25%, with differences under 50% off and 85% right in sign). Trends between faces are barely tested. No measured case had a halogen, a precursor or a large ligand, or was on Mo or a compound."], "this_network": {"fragments": 54, "steps": {"with a saddle": 77, "with no saddle on their lowest proposed path": 1, "dropped, since a fragment of theirs falls apart by itself": 3}, "layers": 12}, "how_steps_are_given": "Each functional's list is the reaction energy and the barrier (electronic, in eV), and log10 of the rate constant per second at 200, 300 and 400 °C. All are for the bare face, and count from reactants that lie apart, so crowding changes them. A rate is the constant times each reactant's coverage, and a landing's is for one site at its dose's pressure. The bonds and the prefactor are rev-vdW-DF2's, and the prefactor goes with the electronic barrier at 300 °C. The lists of fastest steps rank only scissions, chosen transfers and desorption, and not additions or most other reverse steps, which may be faster.", "cycle": {"simulation": "rev-vdW-DF2's at 300 °C", "outcome": "self-limited growth", "its last cycle's balance for each Ni atom, to two figures, without traces but with side reactions, which an endless supply of gas can make huge": "1.1 Ni(acac)2(g) + 56000 HI(g) → Ni(s) + 0.075 NiI2(g) + 1.6 C2H4(g) + 4.3 CO(g) + 28000 H2(g) + 28000 I2(g) + 3.3 CH4(g) + 0.49 I(g)", "doubt": "For its gases to leave at 300 °C, the model's crowding has to weaken their binding: I2's by at least 2.2 eV and I's by at least 1.4 eV. On a real face they may stay, or react in another way.", "route": "One closed route along that cycle's net flows, for one unit of Ni. Others run beside it, so its net reaction needn't be the balance. On balance this route takes up no HI and H2.", "net": {"reaction": "Ni(acac)2(g) → Ni(s) + 3 C2H4(g) + 4 CO(g) + H2(g)", "electronic energy, and free energy at 200, 300 and 400 °C with each gas at 1 bar, in eV": {"rev-vdW-DF2": [6.92, 0.99, -0.09, -1.16], "r²SCAN+rVV10": [7.72, 1.79, 0.71, -0.37], "optB88-vdW": [6.69, 0.76, -0.32, -1.4], "RPBE": [5.3, -0.63, -1.72, -2.79]}, "agreement": "The functionals disagree on the sign at 300 °C, where they differ by up to 2.43 eV, or 342% of its mean size.", "by_other_methods": {"about": "Enthalpy at 298 K, partly from measurement. The gases and the solid's free atoms are in each method, in Gaussians, with rev-vdW-DF2's vibrations. The atoms condense by their elements' measured enthalpies of sublimation (CRC Handbook, 2000), and a compound forms from its elements in rev-vdW-DF2. It has no spin–orbit coupling, whose lowering of a heavy atom would put deposition further downhill. No rate or simulation uses it. Against the tabulated enthalpies of 12 reductions of gaseous halides and oxides by H₂, the mean absolute error was 0.46 eV (20% of the mean size) in ωB97M-V, 0.55 (23%) in ωB97M(2) and 0.35 (15%) in CCSD(T). So ωB97M-V missed our pass mark (0.5 eV and 15%). On the 26 reactions by which the slabs' methods were checked, the mean absolute error was 0.72 eV (21% of the mean size) in ωB97M-V, 0.85 (25%) in ωB97M(2) and 0.32 (9.4%) in CCSD(T). On the 3 that burn ligands, the mean absolute error was 1.68 eV (2.7% of the mean size) in ωB97M-V, 1.68 (2.7%) in ωB97M(2) and 0.32 (2.1%) in CCSD(T) (on the 1 that gave a value). No scored case had Rh or Ir. The double hybrid ωB97M(2) can break down on Ni and Co complexes: it gives 4.0 eV for Ni(CO)4 → Ni + 4 CO, over twice CCSD(T)'s 1.9. No scored case had Co.", "enthalpy_at_25_°C_eV": {"CCSD(T)": 4.68, "ωB97M-V": 4.71, "ωB97M(2)": 5.27}}}, "doses": [{"dose": "Ni(acac)2", "sum": "Ni(acac)2(g) → Ni(s) + 4 CO(g) + 11/2 H2(g) + 3 CHC*", "steps": [{"step": "Ni(acac)2(g) → Ni(acac)2*", "rev-vdW-DF2": [-2.17, 0.0, 3.7, 3.7, 3.6], "r²SCAN+rVV10": [-2.93, 0.0, 3.7, 3.7, 3.6], "optB88-vdW": [-2.18, 0.0, 3.7, 3.7, 3.6], "RPBE": [1.53, 1.53, -20.2, -17.4, -15.4]}, {"step": "Ni(acac)2* → Ni(CH3C(O)CHC(CH2)O)(acac)* + H*", "rev-vdW-DF2": [-0.3, 0.44, 10.3, 10.9, 11.4], "r²SCAN+rVV10": [-0.62, 0.17, 13.0, 13.1, 13.1], "optB88-vdW": [-0.28, 0.49, 9.8, 10.5, 11.0], "RPBE": [-0.27, 0.43, 10.5, 11.1, 11.5], "bonds_at_the_saddle": "C–H 1.45 Å", "log10_prefactor": 14.8}, {"step": "Ni(CH3C(O)CHC(CH2)O)(acac)* → Ni(acac)* + CH3C(O)CHC(CH2)O*", "rev-vdW-DF2": [0.56, 0.98, 3.1, 5.0, 6.2], "r²SCAN+rVV10": [0.72, 1.06, 2.3, 4.2, 5.6], "optB88-vdW": [0.54, 0.96, 3.4, 5.2, 6.4], "RPBE": [-0.55, 0.63, 6.8, 8.0, 8.8], "bonds_at_the_saddle": "Ni–O 2.53 Å", "log10_prefactor": 13.6}, {"step": "Ni(acac)* → Ni(CH3C(O)CHC(CH2)O)* + H*", "rev-vdW-DF2": [-0.26, 0.46, 8.8, 9.4, 9.8], "r²SCAN+rVV10": [-0.41, 0.36, 9.8, 10.2, 10.5], "optB88-vdW": [-0.16, 0.6, 7.3, 8.1, 8.7], "RPBE": [0.6, 1.32, -0.3, 1.8, 3.3], "bonds_at_the_saddle": "C–H 1.45 Å", "log10_prefactor": 13.4}, {"step": "Ni(CH3C(O)CHC(CH2)O)* → Ni* + CH3C(O)CHC(CH2)O*", "rev-vdW-DF2": [0.57, 0.85, 4.1, 5.7, 6.8], "r²SCAN+rVV10": [0.6, 0.94, 3.2, 4.9, 6.1], "optB88-vdW": [0.65, 0.84, 4.2, 5.8, 6.8], "RPBE": [0.79, 0.92, 3.3, 5.0, 6.2], "bonds_at_the_saddle": "Ni–O 2.52 Å", "log10_prefactor": 13.1}, {"step": "CH3C(O)CHC(CH2)O* → CH2C(O)CHC(CH2)O* + H*", "times": "2", "rev-vdW-DF2": [-0.03, 0.59, 7.7, 8.6, 9.2], "r²SCAN+rVV10": [-0.01, 0.77, 5.8, 7.0, 7.9], "optB88-vdW": [0.06, 0.66, 7.0, 8.0, 8.7], "RPBE": [0.25, 0.73, 6.3, 7.4, 8.2], "bonds_at_the_saddle": "C–H 1.47 Å", "log10_prefactor": 13.8}, {"step": "CH2C(O)CHC(CH2)O* → CH2C(O)CHCO* + CH2*", "times": "2", "rev-vdW-DF2": [0.37, 0.98, 4.1, 5.8, 7.0], "r²SCAN+rVV10": [0.48, 1.06, 3.2, 5.1, 6.4], "optB88-vdW": [0.49, 1.02, 3.7, 5.4, 6.7], "RPBE": [0.43, 0.96, 4.3, 5.9, 7.1], "bonds_at_the_saddle": "C–C 2.04 Å", "log10_prefactor": 14.4}, {"step": "CH2C(O)CHCO* → CH2C(CH)O* + CO*", "times": "2", "rev-vdW-DF2": [-0.39, 0.61, 7.4, 8.5, 9.2], "r²SCAN+rVV10": [-0.12, 0.84, 4.9, 6.4, 7.5], "optB88-vdW": [-0.4, 0.62, 7.3, 8.4, 9.2], "RPBE": [-0.54, 0.52, 8.3, 9.2, 9.9], "bonds_at_the_saddle": "C–C 1.86 Å", "log10_prefactor": 13.8}, {"step": "CH2C(CH)O* → CH2CO* + CH*", "times": "2", "rev-vdW-DF2": [-0.19, 0.53, 8.0, 9.0, 9.7], "r²SCAN+rVV10": [0.01, 0.6, 7.3, 8.4, 9.2], "optB88-vdW": [-0.16, 0.54, 7.9, 8.9, 9.6], "RPBE": [-0.27, 0.49, 8.5, 9.4, 10.0], "bonds_at_the_saddle": "C–C 1.92 Å", "log10_prefactor": 13.7}, {"step": "CH2CO* → CHCO* + H*", "times": "2", "rev-vdW-DF2": [-0.42, 0.43, 10.0, 10.6, 11.0], "r²SCAN+rVV10": [-0.39, 0.49, 9.4, 10.1, 10.6], "optB88-vdW": [-0.33, 0.55, 8.8, 9.6, 10.2], "RPBE": [-0.35, 0.49, 9.4, 10.0, 10.5], "bonds_at_the_saddle": "C–H 1.39 Å", "log10_prefactor": 14.4}, {"step": "CHCO* → CO* + CH*", "times": "2", "rev-vdW-DF2": [-0.83, 0.31, 10.2, 10.8, 11.2], "r²SCAN+rVV10": [-0.58, 0.49, 8.3, 9.2, 9.8], "optB88-vdW": [-0.88, 0.3, 10.3, 10.9, 11.2], "RPBE": [-0.91, 0.24, 10.9, 11.4, 11.7], "bonds_at_the_saddle": "C–C 1.80 Å", "log10_prefactor": 13.5}, {"step": "CO* → CO(g)", "times": "4", "rev-vdW-DF2": [2.01, 2.01, -4.7, -1.1, 1.4], "r²SCAN+rVV10": [2.03, 2.03, -4.9, -1.3, 1.2], "optB88-vdW": [1.93, 1.93, -3.9, -0.4, 2.0], "RPBE": [1.48, 1.48, 1.0, 3.6, 5.4], "log10_prefactor": 16.5}, {"step": "CH2* → CH* + H*", "times": "2", "rev-vdW-DF2": [-0.38, 0.29, 10.8, 11.2, 11.5], "r²SCAN+rVV10": [-0.29, 0.35, 10.0, 10.6, 11.0], "optB88-vdW": [-0.36, 0.31, 10.5, 10.9, 11.3], "RPBE": [-0.33, 0.32, 10.4, 10.9, 11.3], "bonds_at_the_saddle": "C–H 1.67 Å", "log10_prefactor": 13.7}, {"step": "2 CH* → C2H2*", "times": "3", "rev-vdW-DF2": [-0.32, 0.75, 5.0, 6.5, 7.4], "r²SCAN+rVV10": [-0.52, 0.66, 6.0, 7.3, 8.1], "optB88-vdW": [-0.28, 0.78, 4.6, 6.1, 7.2], "RPBE": [-0.31, 0.78, 4.7, 6.2, 7.2], "bonds_at_the_saddle": "C–C 1.90 Å", "log10_prefactor": 13.0}, {"step": "C2H2* → CHC* + H*", "times": "3", "rev-vdW-DF2": [0.31, 1.13, 2.9, 4.8, 6.1], "r²SCAN+rVV10": [0.29, 1.13, 2.9, 4.8, 6.2], "optB88-vdW": [0.34, 1.17, 2.4, 4.4, 5.8], "RPBE": [0.39, 1.24, 1.7, 3.9, 5.3], "bonds_at_the_saddle": "C–H 1.77 Å", "log10_prefactor": 14.7}, {"step": "2 H* → H2*, with no saddle by assumption", "times": "11/2", "note": "Many starts of H2* fell apart as they relaxed on the learned potential PET-MAD, so the simulation lets it split and rejoin with no saddle, beside any path that has one. DFT didn't test that.", "reaction_energy_eV": {"rev-vdW-DF2": 0.82, "r²SCAN+rVV10": 0.85, "optB88-vdW": 0.79, "RPBE": 0.76}}, {"step": "H2* → H2(g)", "times": "11/2", "rev-vdW-DF2": [0.26, 0.26, 11.8, 12.2, 12.4], "r²SCAN+rVV10": [0.35, 0.35, 10.9, 11.4, 11.7], "optB88-vdW": [0.2, 0.2, 12.5, 12.7, 12.9], "RPBE": [0.0, 0.0, 13.0, 13.1, 13.1], "log10_prefactor": 14.4}, {"step": "Ni* → Ni(s)", "reaction_energy_eV": {"rev-vdW-DF2": -1.17, "r²SCAN+rVV10": -1.26, "optB88-vdW": -1.11, "RPBE": -1.05}}]}, {"dose": "H2", "sum": "9/2 H2(g) + 3 CHC* → 3 C2H4(g)", "steps": [{"step": "H2(g) → H2*", "times": "9/2", "rev-vdW-DF2": [-0.26, 0.0, 5.8, 5.7, 5.7], "r²SCAN+rVV10": [-0.35, 0.0, 5.8, 5.7, 5.7], "optB88-vdW": [-0.2, 0.0, 5.8, 5.7, 5.7], "RPBE": [0.0, 0.0, 4.2, 4.4, 4.5]}, {"step": "H2* → 2 H*, with no saddle by assumption", "times": "9/2", "note": "Many starts of H2* fell apart as they relaxed on the learned potential PET-MAD, so the simulation lets it split and rejoin with no saddle, beside any path that has one. DFT didn't test that.", "reaction_energy_eV": {"rev-vdW-DF2": -0.82, "r²SCAN+rVV10": -0.85, "optB88-vdW": -0.79, "RPBE": -0.76}}, {"step": "CHC* + H* → C2H2*", "times": "3", "rev-vdW-DF2": [-0.31, 0.82, 5.1, 6.6, 7.7], "r²SCAN+rVV10": [-0.29, 0.84, 4.9, 6.5, 7.6], "optB88-vdW": [-0.34, 0.83, 4.9, 6.5, 7.6], "RPBE": [-0.39, 0.85, 4.8, 6.3, 7.5], "bonds_at_the_saddle": "C–H 1.77 Å", "log10_prefactor": 13.8}, {"step": "C2H2* + H* → CH2CH*", "times": "3", "rev-vdW-DF2": [0.68, 0.93, 3.0, 4.7, 6.0], "r²SCAN+rVV10": [0.66, 0.91, 3.1, 4.8, 6.0], "optB88-vdW": [0.59, 0.93, 3.0, 4.7, 6.0], "RPBE": [0.53, 0.88, 3.4, 5.1, 6.3], "bonds_at_the_saddle": "C–H 1.27 Å", "log10_prefactor": 12.9}, {"step": "CH2CH* + H* → C2H4*", "times": "3", "rev-vdW-DF2": [-0.02, 0.58, 7.2, 8.3, 9.1], "r²SCAN+rVV10": [-0.04, 0.58, 7.2, 8.4, 9.1], "optB88-vdW": [-0.08, 0.58, 7.1, 8.3, 9.1], "RPBE": [-0.13, 0.57, 7.3, 8.4, 9.2], "bonds_at_the_saddle": "C–H 1.75 Å", "log10_prefactor": 13.4}, {"step": "C2H4* → C2H4(g)", "times": "3", "rev-vdW-DF2": [1.1, 1.1, 5.0, 7.0, 8.3], "r²SCAN+rVV10": [1.29, 1.29, 3.0, 5.3, 6.9], "optB88-vdW": [1.01, 1.01, 5.9, 7.8, 9.0], "RPBE": [0.24, 0.24, 13.0, 13.1, 13.1], "log10_prefactor": 16.7}]}]}, "competing_reactions": {"fastest_steps_of_each_reactant_and_ligand": {"Ni(acac)2*": [{"step": "Ni(acac)2* → Ni(CH3C(O)CHC(CH2)O)(acac)* + H*", "values": "as above"}, {"step": "Ni(acac)2* → Ni(acac)* + acac*", "note": "Its lowest proposed path only rose, with no saddle, so the barrier is a lower bound for that path.", "rev-vdW-DF2": [0.31, 0.6, 7.4, 8.6, 9.4], "r²SCAN+rVV10": [0.21, 0.39, 9.7, 10.5, 11.1], "optB88-vdW": [0.26, 0.52, 8.3, 9.3, 10.0], "RPBE": [-0.87, 0.25, 11.2, 11.7, 12.1], "log10_prefactor": 13.9}, {"step": "Ni(acac)2* + H* → Ni(acac)* + Hacac*", "note": "Its top is the highest of several saddles.", "rev-vdW-DF2": [0.78, 1.18, 0.7, 3.1, 4.9], "r²SCAN+rVV10": [0.92, 1.28, -0.3, 2.3, 4.2], "optB88-vdW": [0.71, 1.09, 1.6, 3.9, 5.5], "RPBE": [-0.58, 0.56, 7.3, 8.6, 9.5], "bonds_at_the_saddle": "Ni–O 2.45 Å, O–H 0.99 Å", "log10_prefactor": 13.6}, {"step": "Ni(acac)2* → Ni(acac)2(g)", "rev-vdW-DF2": [2.17, 2.17, -2.7, 1.5, 4.3], "r²SCAN+rVV10": [2.93, 2.93, -10.7, -5.2, -1.3], "optB88-vdW": [2.18, 2.18, -2.7, 1.4, 4.3], "RPBE": [-1.53, 0.0, 13.0, 13.1, 13.1], "log10_prefactor": 20.6}], "HI*": [{"step": "HI* → H* + I*, with no saddle by assumption", "note": "Many starts of HI* fell apart as they relaxed on the learned potential PET-MAD, so the simulation lets it split and rejoin with no saddle, beside any path that has one. DFT didn't test that.", "reaction_energy_eV": {"rev-vdW-DF2": -1.99, "r²SCAN+rVV10": -2.26, "optB88-vdW": -1.96, "RPBE": -1.89}}, {"step": "acac* + HI* → Hacac* + I*", "rev-vdW-DF2": [-1.53, 0.09, 11.9, 12.1, 12.1], "r²SCAN+rVV10": [-1.55, 0.06, 12.2, 12.3, 12.4], "optB88-vdW": [-1.51, 0.05, 12.3, 12.4, 12.4], "RPBE": [-1.61, 0.13, 11.4, 11.7, 11.8], "bonds_at_the_saddle": "I–H 1.71 Å, O–H 4.39 Å", "log10_prefactor": 12.8}, {"step": "HI* → HI(g)", "rev-vdW-DF2": [0.61, 0.61, 8.7, 9.7, 10.4], "r²SCAN+rVV10": [0.66, 0.66, 8.1, 9.2, 10.0], "optB88-vdW": [0.59, 0.59, 8.9, 9.8, 10.5], "RPBE": [-0.05, 0.0, 13.0, 13.1, 13.1], "log10_prefactor": 15.0}], "H2*": [{"step": "H2* → 2 H*", "rev-vdW-DF2": [-0.82, 0.07, 13.0, 13.1, 13.1], "r²SCAN+rVV10": [-0.85, 0.07, 13.0, 13.1, 13.1], "optB88-vdW": [-0.79, 0.1, 12.8, 12.9, 12.9], "RPBE": [-0.76, 0.09, 12.9, 13.0, 13.0], "bonds_at_the_saddle": "H–H 1.13 Å", "log10_prefactor": 13.7}, {"step": "H2* → H2(g)", "values": "as above"}], "acac*": [{"step": "acac* + HI* → Hacac* + I*", "values": "as above"}, {"step": "acac* → CH3C(O)CHC(CH2)O* + H*", "rev-vdW-DF2": [-0.05, 0.72, 7.3, 8.4, 9.2], "r²SCAN+rVV10": [-0.11, 0.85, 5.8, 7.2, 8.2], "optB88-vdW": [0.0, 0.74, 7.0, 8.2, 9.0], "RPBE": [0.05, 0.65, 7.9, 8.9, 9.7], "bonds_at_the_saddle": "C–H 1.47 Å", "log10_prefactor": 14.7}]}, "the_precursor_alone": {"about": "One dose and purge of the precursor on the clean face at 400 °C, in rev-vdW-DF2's simulation.", "gases_given_off_less_taken_up_per_nm2": {"H2(g)": 11, "CO(g)": 6.3, "Ni(acac)2(g)": -1.6, "CH2CO(g)": 0.056}, "left_on_each_nm2": {"C2*": 4.7, "C*": 0.093}, "one_of_its_routes": "Ni(acac)2(g) → Ni(s) + 4 CO(g) + 7 H2(g) + 3 C2*", "steps": [{"step": "Ni(acac)2(g) → Ni(acac)2*", "values": "as above"}, {"step": "Ni(acac)2* → Ni(CH3C(O)CHC(CH2)O)(acac)* + H*", "values": "as above"}, {"step": "Ni(CH3C(O)CHC(CH2)O)(acac)* → Ni(acac)* + CH3C(O)CHC(CH2)O*", "values": "as above"}, {"step": "Ni(acac)* → Ni(CH3C(O)CHC(CH2)O)* + H*", "values": "as above"}, {"step": "Ni(CH3C(O)CHC(CH2)O)* → Ni* + CH3C(O)CHC(CH2)O*", "values": "as above"}, {"step": "CH3C(O)CHC(CH2)O* → CH2C(O)CHC(CH2)O* + H*", "times": "2", "values": "as above"}, {"step": "CH2C(O)CHC(CH2)O* → CH2C(O)CHCO* + CH2*", "times": "2", "values": "as above"}, {"step": "CH2C(O)CHCO* → CH2C(CH)O* + CO*", "times": "2", "values": "as above"}, {"step": "CH2C(CH)O* → CH2CO* + CH*", "times": "2", "values": "as above"}, {"step": "CH2CO* → CHCO* + H*", "times": "2", "values": "as above"}, {"step": "CHCO* → CO* + CH*", "times": "2", "values": "as above"}, {"step": "CO* → CO(g)", "times": "4", "values": "as above"}, {"step": "CH2* → CH* + H*", "times": "2", "values": "as above"}, {"step": "2 CH* → C2H2*", "times": "3", "values": "as above"}, {"step": "C2H2* → CHC* + H*", "times": "3", "values": "as above"}, {"step": "CHC* → C2* + H*", "times": "3", "rev-vdW-DF2": [0.51, 1.3, 1.0, 3.1, 4.7], "r²SCAN+rVV10": [0.42, 1.28, 1.2, 3.3, 4.8], "optB88-vdW": [0.53, 1.35, 0.4, 2.6, 4.2], "RPBE": [0.57, 1.35, 0.4, 2.7, 4.3], "bonds_at_the_saddle": "C–H 1.46 Å", "log10_prefactor": 14.5}, {"step": "2 H* → H2*, with no saddle by assumption", "times": "7", "values": "as above"}, {"step": "H2* → H2(g)", "times": "7", "values": "as above"}, {"step": "Ni* → Ni(s)", "values": "as above"}]}, "by_thermodynamics": {"about": "Each reactant's most favourable overall reaction by itself or with the film, whatever its rate, among the calculated solids and this network's gases, by rev-vdW-DF2's free energy at 300 °C.", "Ni(acac)2": {"reaction": "Ni(acac)2(g) → Ni(s) + 9/2 C(s) + 2 CO2(g) + 7/2 CH4(g)", "electronic energy, and free energy at 200, 300 and 400 °C with each gas at 1 bar, in eV": {"rev-vdW-DF2": [-2.75, -5.83, -6.41, -6.97], "r²SCAN+rVV10": [-2.54, -5.63, -6.2, -6.77], "optB88-vdW": [-2.71, -5.79, -6.37, -6.93], "RPBE": [-3.05, -6.14, -6.71, -7.27]}, "agreement": "The functionals agree on the sign at 300 °C, where they differ by up to 0.51 eV, or 8% of its mean size."}, "HI": {"reaction": "1/2 Ni(s) + HI(g) → 1/2 NiI2(s) + 1/2 H2(g)", "electronic energy, and free energy at 200, 300 and 400 °C with each gas at 1 bar, in eV": {"rev-vdW-DF2": [-0.57, -0.11, -0.03, 0.06], "r²SCAN+rVV10": [-0.88, -0.43, -0.34, -0.26], "optB88-vdW": [-0.7, -0.25, -0.16, -0.08], "RPBE": [-0.14, 0.31, 0.4, 0.48]}, "agreement": "The functionals disagree on the sign at 300 °C, where they differ by up to 0.74 eV, or 318% of its mean size."}, "H2": "none"}, "decomposition_in_the_gas": {"method": "Single points in Gaussian bases in our DFT code, on PBE0-D3(BJ) structures, for the single steps that a search with the learned potential OrbMol-v2 found likeliest. Saddles have transition-state theory's rates, and bonds that break without one a ceiling, from rejoining at every collision. The rates are for 10 Pa of the vapour in 100 Pa of N2, and are forward ones alone, so less is lost where the products rejoin. Surfaces, chains and routes of several steps aren't counted, and can be far faster. Against 5 measured rates of silanes' and aluminium alkyls' eliminations at high pressure, the rates were off by a mean factor of 18.1 in ωB97M-V, 19.8 in PBE0-D3(BJ) and 86.0 in r²SCAN-D4. As free-energy barriers, in ωB97M-V, 8 differences between them of over 0.2 eV (0.68 on average) were 29% off, and 100% had the right sign. So ωB97M-V missed our pass mark (tenfold, with differences under 50% off and 85% right in sign). No transition metal's rate was checked, nor the slowing at low pressure. These rates aren't in the simulation.", "Ni(acac)2": {"fastest_at_400_°C": "Ni(acac)2 → Ni(acac)(CH3) + CH3C(O)CHCO", "doubts": ["Some of these results are doubtful; see the notes after them."], "log10 of a ceiling on the calculated channels' forward rate per second at 200, 300 and 400 °C": {"ωB97M-V": [-10.2, -6.0, -3.0], "PBE0-D3(BJ)": [-9.4, -5.3, -2.4], "r²SCAN-D4": [-10.0, -4.3, -0.3], "ωB97M(2)": [-12.4, -6.2, -1.9], "CCSD(T)": [-10.5, -4.7, -0.6]}, "notes_on_the_results": {"doubts": ["The fastest channel, Ni(acac)2 → Ni(acac)(CH3) + CH3C(O)CHCO, needs a change of spin, so its real rate may be lower by many powers of ten.", "ωB97M-V's barrier of Ni(acac)2 → Ni(acac)(CH3) + CH3C(O)CHCO is 31 kJ/mol above CCSD(T)'s 192 (both electronic), so the main value is unsure."]}}, "HI": {"fastest_at_400_°C": "HI → H + I", "log10 of a ceiling on the calculated channels' forward rate per second at 200, 300 and 400 °C": {"ωB97M-V": [-24.1, -18.8, -15.0], "PBE0-D3(BJ)": [-24.3, -18.9, -15.1], "r²SCAN-D4": [-24.6, -19.2, -15.3], "ωB97M(2)": [-24.9, -19.4, -15.6], "CCSD(T)": [-25.1, -19.6, -15.7]}}, "H2": {"fastest_at_400_°C": "H2 → 2 H", "log10 of a ceiling on the calculated channels' forward rate per second at 200, 300 and 400 °C": {"ωB97M-V": [-39.8, -31.6, -25.8], "PBE0-D3(BJ)": [-38.0, -30.1, -24.5], "r²SCAN-D4": [-39.4, -31.3, -25.6], "ωB97M(2)": [-39.8, -31.6, -25.8], "CCSD(T)": [-40.2, -31.9, -26.1]}}}}, "simulated_growth": {"about": "Simulated every 25 °C. Growth is the metal's atoms a nm² in the last cycle, and counts from 0.15. It's unlimited, as in chemical vapour deposition, if it's over 30 or if a dose of the precursor by itself still deposits over a quarter as much after 200 to 1,900 s of it, on the shared steps, which lack any traps or routes that this cycle's add. That deposit may then still be changing, by tenfold or more. What one reactant deposits otherwise is named at about that share, and etching is a net loss of the metal. Such rates assume an endless supply of gas. Self-limited growth needn't be saturated, since the cycle may clear the residues that stop a reactant by itself. A window is where growth is self-limited, the metal's share of the deposit is within 9 at.% of the film's, the precursor doesn't go on depositing with its residues, and no foreign solid is named. One is named only if it's favoured at the end of every dose (in unlimited growth, of the precursor's), among the elements and the incomplete set of compounds, nearly all binary, that were calculated. The face also has to hold over one atom a nm² of each of its foreign elements, even if only in whole ligands, so a solid may be favoured within a window too. Of several, the one that gains most for each of its atoms is named, though another may be more stable. All four functionals put every checked deposition from a halide, a carbonyl or RuO4 too far uphill, by about half of its enthalpy's mean size, so a lack of growth, or etching, may be false even where they agree.", "doubt": "With no Hubbard U, rev-vdW-DF2 forms NiO from its elements with a static energy of -1.50 eV, 40% less in size than r²SCAN+rVV10's -2.51, so it may miss an oxide. The precursor's carbon has no sink in the model's main runs, so any that stays shuts the face, and limits the growth by assumption. A lack of deposition by the precursor alone, or a window's upper end, is therefore no sign that it's stable. In the other limit, if its carbon can also become graphite with no barrier, which may be too easy, the precursor alone first goes on depositing at 225 °C in rev-vdW-DF2. Only bare C atoms and chains become graphite, so any other fragments can jam the face, and delay that by over 100 K. Whether rev-vdW-DF2 has a window rests on which adsorbates are assumed to crowd each other.", "rev-vdW-DF2": {"outcomes": {"50 to 150 °C": "no growth of Ni, with solid C favoured", "175 to 200 °C": "no growth of Ni", "225 to 375 °C": "self-limited growth", "400 to 650 °C": "etching"}, "°C": [100, 150, 200, 250, 300, 350, 400], "Ni in a cycle": [0, 0, 0.11, 1.2, 1.5, 0.96, -1.1], "Ni from the precursor alone, with no sink for its carbon": [0, 0, 0, 0, 0, 0, 0], "Ni from the precursor alone, if its residues can form solids, and its carbon graphite, with no barrier": [0, 0, 0.069, 2.1, 30, 280, 1900], "C left in broken ligands by its first dose": [9.5, 9.5, 9.4, 9.0, 9.5, 9.5, 9.5], "at_200_°C_where_the_cycles_give_no_growth": {"left_on_each_nm2": {"CO*": 8.6, "I*": 4.8}, "most_limiting_step": "CO* → CO(g), in the dose and purge of Ni(acac)2. Its barrier on the bare face is 2.01 eV. Made ten times faster both ways, it raises the growth a few cycles later from 0.11 to 0.54, the most of 19 tried that pile up no residue. Over the last 20 of 200 more cycles the mean growth is 0.54 with that haste, and 0.11 without."}}, "r²SCAN+rVV10": {"outcomes": {"50 °C": "no growth of Ni, with solid NiI2 favoured", "75 to 175 °C": "no growth of Ni", "200 to 375 °C": "self-limited growth", "400 to 650 °C": "etching"}, "°C": [100, 150, 200, 250, 300, 350, 400], "Ni in a cycle": [0, 0.014, 0.44, 1.6, 1.6, 1.4, -1.7], "Ni from the precursor alone, with no sink for its carbon": [0, 0, 0, 0, 0, 0, 0], "Ni from the precursor alone, if its residues can form solids, and its carbon graphite, with no barrier": [0, 0.014, 0.41, 8.4, 110, 990, 6300], "C left in broken ligands by its first dose": [8.1, 9.5, 9.5, 9.5, 9.5, 9.5, 9.5], "at_175_°C_where_the_cycles_give_no_growth": {"left_on_each_nm2": {"CO*": 8.9, "I*": 5.4}, "most_limiting_step": "CO* → CO(g), in the dose and purge of Ni(acac)2. Its barrier on the bare face is 2.03 eV. Made ten times faster both ways, it raises the growth a few cycles later from 0.087 to 0.4, the most of 20 tried that pile up no residue. Over the last 20 of 200 more cycles the mean growth is 0.4 with that haste, and 0.087 without."}}, "optB88-vdW": {"outcomes": {"50 to 175 °C": "no growth of Ni, with solid C favoured", "200 to 300 °C": "self-limited growth", "325 °C": "no growth of Ni", "350 to 650 °C": "etching"}, "°C": [100, 150, 200, 250, 300, 350, 400], "Ni in a cycle": [0.0052, 0.013, 0.44, 1.6, 1.0, -1.8, -11], "Ni from the precursor alone, with no sink for its carbon": [0, 0, 0, 0, 0, 0, 0], "Ni from the precursor alone, if its residues can form solids, and its carbon graphite, with no barrier": [0, 0.018, 0.35, 8.0, 100, 850, 5300], "C left in broken ligands by its first dose": [9.7, 9.5, 9.4, 9.4, 9.5, 9.5, 9.5], "at_175_°C_where_the_cycles_give_no_growth": {"left_on_each_nm2": {"CO*": 8.9, "I*": 4.8}, "most_limiting_step": "CO* → CO(g), in the dose and purge of Ni(acac)2. Its barrier on the bare face is 1.93 eV. Made ten times faster both ways, it raises the growth a few cycles later from 0.085 to 0.44, the most of 25 tried that pile up no residue. Over the last 20 of 200 more cycles the mean growth is 0.44 with that haste, and 0.085 without."}}, "RPBE": {"outcomes": {"50 to 150 °C": "no growth of Ni", "175 to 650 °C": "etching"}, "°C": [100, 150, 200, 250, 300, 350, 400], "Ni in a cycle": [0, -0.036, -2.1, -47, -350, -1000, -2100], "Ni from the precursor alone, with no sink for its carbon": [0, 0, 0, 0, 0, 0, 0], "Ni from the precursor alone, if its residues can form solids, and its carbon graphite, with no barrier": [0, 0, 0, 0, 0, 0, 0], "C left in broken ligands by its first dose": [0, 0, 0, 0, 0, 0, 0], "at_150_°C_where_the_cycles_give_no_growth": {"left_on_each_nm2": {"I*": 4.7}}}, "rev-vdW-DF2, if every adsorbate crowds every other": {"50 to 300 °C": "no growth of Ni", "325 to 650 °C": "etching"}, "rev-vdW-DF2, if a metal atom can join or leave the film with one halogen, as at a kink": {"50 to 150 °C": "no growth of Ni, with solid C favoured", "175 to 200 °C": "no growth of Ni", "225 to 375 °C": "self-limited growth", "400 to 650 °C": "etching"}}, "one_simulated_cycle": {"about": "Cycle 3 of rev-vdW-DF2's simulation at 300 °C, on each nm². Only the largest amounts are given.", "doses": [{"dose": "Ni(acac)2", "gases_given_off_less_taken_up": {"H2(g)": 10, "CO(g)": 6.3, "Ni(acac)2(g)": -1.6, "CH2CO(g)": 0.028}, "left_after_its_purge": {"I*": 4.7, "C2*": 3.5, "CHC*": 1.2}}, {"dose": "HI", "gases_given_off_less_taken_up": {"HI(g)": -83000, "I2(g)": 42000, "H2(g)": 42000, "I(g)": 0.72, "C2H4(g)": 0.39, "NiI2(g)": 0.11}, "left_after_its_purge": {"I*": 4.8, "C2*": 3.2, "CHC*": 1.1}}, {"dose": "H2", "gases_given_off_less_taken_up": {"H2(g)": -13, "CH4(g)": 4.8, "C2H4(g)": 1.9, "HI(g)": 0.069}, "left_after_its_purge": {"I*": 4.7}}]}, "simulated_window_up_to_400_°C": {"rev-vdW-DF2": "225 to 375 °C", "r²SCAN+rVV10": "200 to 375 °C", "optB88-vdW": "200 to 300 °C", "RPBE": "none", "agreement": "The functionals disagree on whether there is one.", "rev-vdW-DF2, if every adsorbate crowds every other": "none", "rev-vdW-DF2, if a metal atom can join or leave the film with one halogen, as at a kink": "225 to 375 °C", "what the precursor's own deposition leaves of each window if its carbon can also become graphite with no barrier": {"rev-vdW-DF2": "none", "r²SCAN+rVV10": "none", "optB88-vdW": "none"}, "caveat": "Within rev-vdW-DF2's window, a long dose of the precursor by itself favours solid C. It might go on decomposing on that solid, which the model can't show, so a real window may end far lower.", "solids_within_a_cycle": "At 300 °C rev-vdW-DF2 favours solid C after Ni(acac)2, by 1.00 eV an atom; and C after HI, by 0.70 eV an atom. The model keeps such atoms on top, for another dose to remove, so a real film may be less pure, or that solid."}}